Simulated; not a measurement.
{"formula": "V4Ru5Si", "space_group": "P4/mmm", "property": "Bader charges", "method": {"name": "r²SCAN, with Bader's analysis of the density", "program": "our DFT code", "known_error": "In our tests on over 100 crystals, our DFT code's and VASP's mean charges of an element differed by 0.01 e in the median, and by about 0.3 e at most, in perchlorates, where our DFT code's match a calculation with all the electrons."}, "notes": ["Sites are numbered by element in the order of the structure's list, and are given only where an element's atoms differ by 0.05 e or more.", "A Bader charge is not an oxidation state: in a salt it's usually smaller, and in an alloy it also counts how the atoms share the space.", "Our own script averages the atoms' charges, and gives any maximum of the density on a bond between two like atoms of a non-metal or metalloid to those atoms.", "Electrons between the atoms, as in an electride, count as an atom's unless the density has a maximum there.", "The remaining notes are on the crystal's structure and ground state.", "r²SCAN can give a metal moments that are too large, or that the real one lacks, and can choose the wrong order."], "caution": "The crystal's structure or ground state is in some doubt; see the notes after the results.", "values": {"mean_charges_e": {"V": 1.12, "Ru": -1.03, "Si": 0.65}, "charges_of_unlike_sites_e": {"Ru1": -1.1, "Ru2": -1.12, "Ru3": -0.9}, "mean_basin_volumes_Å3": {"V": 9.2, "Ru": 17.0, "Si": 10.2}}, "structure": {"cell": {"a": 2.969, "c": 14.987}, "sites": [["V", "2g", 0, 0, 0.1006], ["V", "2g", 0, 0, 0.3024], ["Ru", "1c", 0.5, 0.5, 0], ["Ru", "2h", 0.5, 0.5, 0.2], ["Ru", "2h", 0.5, 0.5, 0.4063], ["Si", "1b", 0, 0, 0.5]], "relaxed_in": "r²SCAN", "starting_structure": "a calculated one from the Alexandria database"}, "ground_state": {"method": "r²SCAN", "program": "our DFT code", "energy_above_hull_meV_per_atom": 55, "magnetic_order": "ferromagnetic", "kind_of_order_is_decided_in_this_method": false}, "notes_on_the_results": {"notes": ["The remaining notes are on the crystal's structure and ground state.", "The magnetic order is undecided, since the lowest states are too close to rank with confidence."]}, "run_times": {"this_property": ["Our DFT code, r²SCAN single point with Bader charges (10 atoms, 676 k-points, spin-polarised): 1.7 min on 4 vCPUs (AMD EPYC)."]}}